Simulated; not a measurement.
{"formula": "Bi3S4Cl", "space_group": "C2/m", "property": "refractive index and optical absorption", "method": {"name": "r²SCAN+rVV10 by independent particles, moved to HSE06's gap, without excitons, local fields, phonons or spin–orbit coupling", "program": "dft", "known_error": "In our test on PbTe, whose gap spin–orbit coupling nearly closes, this method falsely made it a solar cell of 28% efficiency."}, "notes": ["If p, d or f levels of Bi form a band edge, spin–orbit coupling mixes them, which can shrink the spread between polarisations.", "The onsets share the error of HSE06's gap. In our tests on 56 compounds of Tl, Pb or Bi, HSE06 without spin–orbit coupling missed the measured gap by 0.5 eV on average, and was usually too wide.", "Coordinates of k are in the reciprocal axes of the conventional cell.", "The remaining notes are on the crystal's structure and ground state.", "The ground state's two gaps alone don't show whether spin–orbit coupling has inverted the bands.", "Without spin–orbit coupling, the gap in r²SCAN+rVV10 of a compound of Pb, Bi or Po can be far wider than the real one, as it is in PbTe and Bi₂Te₃.", "With spin–orbit coupling a gap in r²SCAN+rVV10 is usually too narrow, unless the bands are inverted, so it needn't be nearer the real one than the gap without."], "caution": "Some of these results are doubtful; see the notes after them.", "values": {"refractive_index_at_long_wavelengths": 3.44, "electronic_permittivity": 11.8, "refractive_index_at_589_nm": 4.32, "refractive_index_at_589_nm_by_polarisation": {"at 31° from a": 4.06, "at 54° from c": 4.12, "along b": 4.74}, "birefringence_at_long_wavelengths": 0.18, "birefringence_at_589_nm": 0.678, "abbe_number": null, "onset_of_direct_absorption_at_1_per_μm_eV": 1.67, "onset_above_band_gap_eV": 0.55, "onset_of_direct_absorption_at_10_per_μm_eV": 2.09, "direct_absorption_at_589_nm_per_μm": 11, "efficiency_of_an_ideal_solar_cell_0.5_μm_thick_by_direct_absorption_percent": 19.8}, "structure": {"cell": {"a": 12.793, "b": 4.001, "c": 8.308, "beta": 112.88}, "sites": [["Bi", "2a", 0, 0, 0], ["Bi", "4i", 0.2011, 0, 0.7125], ["S", "4i", 0.1707, 0, 0.3329], ["S", "4i", 0.3634, 0, 0.0536], ["Cl", "2d", 0, 0.5, 0.5]], "relaxed_in": "r²SCAN+rVV10", "starting_structure": "a calculated one, made by putting other elements into a structure from the Materials Project or the Crystallography Open Database and relaxing it with the learned potential PET-OMat"}, "ground_state": {"method": "r²SCAN+rVV10", "program": "dft", "energy_above_hull_meV_per_atom": 11, "magnetic_order": "none"}, "notes_on_the_results": {"notes": ["Spin–orbit coupling takes much of HSE06's gap, so this spectrum, which lacks it, may be far from the real one.", "Every transition is moved up by 0.31 eV, which makes the least direct gap 1.36 eV, as in HSE06. The band gap in HSE06 is 1.12 eV, and without phonons nothing is absorbed between the two.", "The transition across r²SCAN+rVV10's least direct gap, at the zone-boundary point k = (1, 0, −0.5), is allowed: its Kane energy 2|p|²/m is 1.39 eV, as a mean over polarisations.", "Direct absorption that is under 1 per μm, but can still matter in a thick piece, begins at the least direct gap of 1.36 eV.", "Some polarisation reaches 1 per μm at 1.43 eV, and at 1.79 eV all of them do, a spread of 0.36 eV. The first polarisation lies perpendicular to the bc plane and the last along b, 90° apart.", "Up to 8 eV, the mean ε₂, smoothed by 0.1 eV, has a peak of 19 at 3.8 eV.", "Light of 589 nm lies above the direct gap, so the index there is the real part of a complex one, which we haven't tested and which can change fast with the wavelength. The mean index rises by 0.1968 from 656 to 486 nm, for an Abbe number of 16.8, which doesn't count, since the crystal absorbs at or near those wavelengths.", "Sunlight (AM1.5G) offers 43.8 mA/cm² above the band gap of 1.12 eV, of which a film 500 nm thick on a mirror, with no reflection at its front, absorbs 26.5 by direct transitions. With only the radiative loss of a perfect absorber with that gap, a film's efficiency would be 19.8%.", "Spin–orbit coupling, which is left out, narrows the least direct gap by 0.64 eV, and may move the onsets by as much. A solar cell's efficiency could be far from this one."]}, "run_times": {"this_property": ["HSE06 single point with band energies (8 atoms, 108 k-points, bands at 5 k-points): 15 s on 16 vCPUs (AMD EPYC).", "r²SCAN+rVV10 single point with independent-particle optics (8 atoms, 108 k-points, 75 bands, k·p interpolation between the k-points): 24 s on 4 vCPUs (AMD EPYC).", "r²SCAN+rVV10 single point with independent-particle optics (8 atoms, 108 k-points, 1 k-point for the optics, 13 empty bands): 14 s on 4 vCPUs (AMD EPYC).", "Together these used 6.5 vCPU-minutes."]}}